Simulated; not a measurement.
{"material": "amorphous Ti₇₂Ta₂₁Lu₇ oxide", "nominal_atomic_percent": {"Lu": 2.28, "O": 67.43, "Ta": 6.84, "Ti": 23.45}, "how_its_cells_were_made": "The learned potential PET-MAD-S 1.6 cooled 6 melts of about 100 atoms (starting temperature 3000 to 3200 K) at 66 to 71 K/ps, with its pressure corrected to DFT's, to 45% of their starting temperature, and then to 300 K in a few ps. VASP, in r²SCAN+rVV10 without spin, then relaxed each glass's atoms and volume at 0 K. Springs kept the hot anions from pairing. So fast a quench leaves more disorder than a real glass has, and the composition may really crystallise or unmix.", "cell": "Number 4 of 5. One cell's values scatter about the glass's.", "atoms_in_the_cell": {"Lu": 3, "O": 68, "Ta": 7, "Ti": 23}, "structure": {"method": "A learned potential's quench, last relaxed in r²SCAN+rVV10 by our DFT code.", "cubic_cell_side_angstrom": 10.848, "positions_angstrom": {"Lu": [[2.49, 6.54, 6.57], [2.92, 10.07, 5.8], [7.42, 1.93, 0.73]], "O": [[5.78, 1.77, 3.71], [3.09, 10.44, 0.71], [3.92, 10.75, 8.89], [10.46, 6.62, 9.56], [8.52, 0.21, 10.4], [9.14, 5.5, 3.95], [8.33, 2.14, 2.86], [3.63, 4.33, 2.44], [5.31, 5.24, 10.46], [9.71, 2.1, 0.63], [8.36, 8.04, 3.13], [2.93, 5.19, 10.76], [9.26, 6.26, 7.31], [4.33, 8.0, 9.91], [6.97, 4.96, 8.19], [5.05, 10.1, 6.51], [6.93, 10.48, 4.48], [6.5, 9.67, 9.27], [1.32, 2.38, 7.28], [5.71, 0.62, 0.15], [3.63, 7.01, 2.19], [7.73, 6.77, 9.44], [3.66, 2.57, 10.25], [10.27, 9.08, 5.06], [5.53, 3.26, 7.08], [0.98, 1.24, 1.9], [3.16, 4.37, 6.3], [7.71, 2.57, 5.86], [9.41, 0.76, 4.69], [6.27, 6.05, 3.02], [9.81, 10.77, 2.24], [0.38, 2.42, 4.59], [7.93, 7.76, 5.73], [6.17, 8.06, 7.43], [7.77, 8.38, 0.49], [5.04, 4.2, 4.44], [10.46, 3.6, 2.49], [9.2, 3.62, 7.85], [7.18, 10.38, 1.91], [4.5, 5.97, 7.73], [8.56, 4.77, 0.45], [3.22, 8.52, 7.38], [0.74, 0.5, 9.91], [10.1, 9.13, 0.43], [4.06, 10.44, 3.7], [1.31, 4.93, 4.32], [9.22, 9.03, 8.63], [0.94, 10.52, 6.83], [0.38, 5.46, 1.22], [5.82, 8.33, 4.31], [5.89, 3.33, 1.26], [6.77, 5.63, 5.79], [2.03, 8.2, 5.12], [0.23, 4.23, 9.82], [5.13, 9.0, 1.49], [0.21, 7.27, 3.09], [1.48, 10.69, 4.13], [2.14, 6.31, 8.74], [3.62, 1.8, 2.0], [7.26, 3.17, 9.77], [9.7, 0.79, 7.79], [7.01, 1.21, 8.2], [1.8, 7.68, 0.16], [4.09, 6.42, 5.07], [8.08, 10.16, 6.67], [2.98, 2.28, 4.74], [1.99, 9.17, 2.33], [0.71, 4.95, 6.79]], "Ta": [[7.33, 3.02, 7.76], [1.6, 3.46, 5.72], [7.48, 1.47, 4.42], [7.65, 6.57, 4.21], [2.53, 0.25, 2.52], [4.23, 3.87, 0.65], [10.35, 1.78, 3.07]], "Ti": [[10.17, 3.98, 0.55], [4.68, 9.14, 8.19], [0.87, 8.74, 3.91], [5.04, 4.79, 6.26], [8.01, 10.61, 8.6], [0.04, 5.46, 3.17], [7.14, 5.07, 10.07], [6.6, 9.15, 5.92], [6.38, 9.61, 0.28], [0.6, 0.93, 8.1], [4.47, 5.89, 3.43], [5.68, 9.72, 3.2], [9.87, 10.45, 6.07], [8.75, 9.23, 1.89], [3.99, 0.78, 10.43], [3.89, 6.28, 9.4], [10.33, 5.0, 8.11], [4.24, 2.78, 3.57], [3.17, 8.35, 1.09], [7.52, 6.64, 7.38], [10.29, 0.26, 0.3], [1.21, 6.07, 10.44], [9.22, 7.93, 9.96]]}}, "density": {"method": "The volume that VASP's r²SCAN+rVV10 gave after the learned potential's quench.", "known_error": "It was 4% from the measured density (root mean square) in 45 oxide glasses and dense films.", "g_per_cm3": 5.18}, "thermal_conductivity": {"method": "Calculated by the harmonic theory of Allen and Feldman, in r²SCAN+rVV10 without spin, by our plane-wave PAW DFT code. That relaxed the cell's atoms again at its volume, to 0.003 eV/Å, and found its force constants by perturbation theory, at 500 eV and Γ. They were interpolated to 4×4×4 wavevectors, with the long-ranged forces of the Born charges. A mode's diffusivity sums its couplings to the others by the heat flux, and we gave that sum's delta function a Gaussian's standard deviation of 1.2 meV, which is four spacings of the lower half of the modes. The modes have Bose–Einstein statistics, and the structure is frozen at every temperature. Anharmonicity, the long free paths of sound waves, any electrons' heat and a film's interfaces are left out.", "known_error": "It usually reads low, and it failed its check on films. For about 55 bulk oxide glasses at room temperature, it gave a median 0.8 of the measured value, and 0.65 to 1.1 for eight in ten. About a quarter of those were measured as diffusivities, which we multiplied by our own heat capacities. For 19 oxide and nitride films the median was 0.8 too, but that range was 0.5 to 1.6, and it predicted the changes between one laboratory's films no better than assuming none. In–Zn and In–Ga–Zn oxides read 0.45 to 0.75, and no oxide of Hf or Zr could be checked. Other temperatures are nearly unchecked, and the cold values can be much lower still, as Si₃N₄'s was at 100 K.", "cautions": ["Some of these results are doubtful; see the notes after them."], "at_300_k_w_per_m_k": 0.875, "along_x_y_and_z_at_300_k_w_per_m_k": [0.836, 0.873, 0.916], "by_temperature_w_per_m_k": {"100 K": 0.415, "150 K": 0.587, "200 K": 0.714, "250 K": 0.807, "300 K": 0.875, "400 K": 0.962, "500 K": 1.01, "600 K": 1.04}, "notes_on_the_results": {"cautions": ["In this cell, some interpolated modes away from Γ are imaginary, and are left out."]}}, "dielectric_response": {"method": "Perturbation theory in r²SCAN+rVV10 by our DFT code, on a shifted 2×2×2 mesh, with the ions' part from the harmonic modes at Γ. One soft mode can dominate that part in a cell.", "known_error": "These weren't themselves checked against measurements. In 356 oxide cells both constants were a median 2% above those of a method in VASP, whose static constant erred by about 25% against measured oxides. That one was 1.6 to 1.8 times too high for five of nine films with much La or Zr, and only 0.4 to 0.6 of the four highest measured constants, those of Nb₂O₅, SrTa₂O₆, LaLuO₃ and a bismuth borate.", "electronic_dielectric_constant": 4.82, "static_dielectric_constant": 22.4, "mean_born_charges_e": {"Lu": 4.04, "O": -2.55, "Ta": 6.56, "Ti": 5.01}}, "notes_on_the_results": {"remarks": ["One melt gave no relaxation. The relaxation stalled."]}, "run_times": ["r²SCAN+rVV10 relaxation, perturbation theory with a field and Allen–Feldman sums in our DFT code (101 atoms): 638 s on 16 vCPUs (AMD EPYC)."]}